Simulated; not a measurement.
{"formula": "Ti5Mn4Rh", "space_group": "P4/mmm", "property": "orbital make-up of the electronic states", "method": {"name": "r²SCAN, with Löwdin's projections of the states", "program": "our DFT code", "known_error": "In our tests on 61 crystals, our DFT code and VASP agreed within 0.05 eV on a centre and 1 point on a share nine times in ten, but another choice of orbitals often changes a share by 10 to 60% of itself, and typically moves a centre by 0.1 eV, or by 0.3 for an early metal's d and 0.7 for a metal's p."}, "notes": ["Our DFT code projects the states on free atoms' orbitals, made orthogonal by Löwdin's method, and our own script averages over energy, so counts and shares are approximate.", "A shell's centre is the mean energy of the middle 80% of its filled states, over all its element's atoms, and its marks are the means around their 10% and 90% points. Its count includes its share of the bonds, so a formally empty shell has one too.", "Energies are from the Fermi level, and states are counted down to −12 eV, or −17 for Ti 3d. A shell may have gaps between its marks, so its centre is a mean and needn't be a level. Weight in a distant band can pull a mark far out, and the centre too.", "Densities of states are of both spins, and are converged to about 5%, except beside narrow peaks and in dips. Those at the Fermi level are averaged over about 0.1 eV, so beside a steep edge they take in its tail.", "The rest of the states lies in shells that aren't named, such as most elements' outer s, or in no orbital, as between the atoms. Most metals' empty p shells aren't projected on, so their neighbours' counts and shares take in part of that weight.", "The remaining notes are on the crystal's structure and ground state.", "r²SCAN can give a metal moments that are too large, or that the real one lacks, and can choose the wrong order."], "caution": "The crystal's structure or ground state is in some doubt; see the notes after the results.", "structure": {"cell": {"a": 3.01, "c": 15.162}, "sites": [["Ti", "1a", 0, 0, 0], ["Ti", "2g", 0, 0, 0.204], ["Ti", "2g", 0, 0, 0.3931], ["Mn", "2h", 0.5, 0.5, 0.0998], ["Mn", "2h", 0.5, 0.5, 0.3001], ["Rh", "1d", 0.5, 0.5, 0.5]], "relaxed_in": "r²SCAN", "starting_structure": "a calculated one from the Open Quantum Materials Database"}, "values": {"filled_shells": {"Ti 3d": {"electrons_per_atom": 2.9, "centre_eV": -1.85, "lower_mark_eV": -3.7, "upper_mark_eV": -0.5}, "Mn 3d": {"electrons_per_atom": 5.9, "centre_eV": -1.69, "lower_mark_eV": -3.1, "upper_mark_eV": -0.5}, "Rh 4d": {"electrons_per_atom": 8.3, "centre_eV": -3.37, "lower_mark_eV": -4.6, "upper_mark_eV": -1.7}}, "states_at_the_fermi_level_per_eV_per_atom": 0.67, "mean_states_per_eV_per_atom_in_ranges_from_the_fermi_level": {"−1.5 to 0 eV": 1.32, "−0.3 to 0 eV": 0.91, "0 to 0.3 eV": 0.48, "0 to 1.5 eV": 0.77}, "shares_at_the_fermi_level_percent": {"Mn 3d": 49, "Ti 3d": 33, "Rh 4d": 2, "the rest": 15}, "states_at_the_fermi_level_per_eV_per_atom_of_its_element": {"Ti 3d": 0.44, "Mn 3d": 0.83, "Rh 4d": 0.15}}, "ground_state": {"method": "r²SCAN", "program": "our DFT code", "energy_above_hull_meV_per_atom": 4, "magnetic_order": "antiferromagnetic", "kind_of_order_is_decided_in_this_method": false}, "notes_on_the_results": {"notes": ["Within 1.5 eV of the Fermi level the density of states, per eV and atom and averaged over about 0.1 eV, is highest (1.68) at −1.35 eV. Within 1.5 eV of the Fermi level it is lowest (0.41) at +0.30 eV.", "The remaining notes are on the crystal's structure and ground state.", "The magnetic order is undecided, since the lowest states are too close to rank with confidence."]}, "run_times": {"this_property": ["Our DFT code, r²SCAN single point with density of states (20 atoms, 432 k-points, 1,452-point k-mesh for the density of states, spin-polarised): 2.9 min on 16 vCPUs (AMD EPYC)."]}}